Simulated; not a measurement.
{"formula": "Ti3Ni4Sb4", "space_group": "I-42m", "property": "Mössbauer parameters", "of": {"nucleus": "121Sb"}, "method": {"name": "r²SCAN", "program": "dft", "known_error": "In our tests its isomer shifts missed 16 measured ones by 0.5 mm/s on average, and its quadrupole couplings missed 83 measured ones of various elements, three of them Sb's, by 10% in the median."}, "notes": ["The parameters are for atoms at rest. Velocities are for the γ ray of 37.13 keV. The coupling is eQVzz, for the ground level's tabulated quadrupole moment Q of −543 mb (Stone, IAEA, INDC(NDS)-0833, 2021). A site's number counts its element's sites in the structure's order.", "The isomer shift is against InSb, from the density at the nucleus by a straight line that is fitted to the measured shifts of 16 sites. In our tests that line put InSb itself at +0.47 mm/s, and not at zero. How well it ranks similar crystals hasn't been tested.", "Spin–orbit coupling is left out, which can move the gradients at and beside Sb. In our tests it moved some heavy elements' by next to nothing, and Bi's in Bi₂Se₃ by over half."], "caution": "The crystal's structure or ground state is in some doubt; see the notes after the results.", "values": {"sites": {"Sb1": {"isomer_shift_mm_per_s": 2.18, "quadrupole_coupling_mm_per_s": -2.92, "Vzz_1e21_V_per_m2": 6.66, "asymmetry": 0.1, "Vzz_axis": "at right angles to c"}, "Sb2": {"isomer_shift_mm_per_s": 2.34, "quadrupole_coupling_mm_per_s": 3.03, "Vzz_1e21_V_per_m2": -6.9, "asymmetry": 0.44, "Vzz_axis": "at right angles to c"}}, "mean_isomer_shift_mm_per_s": 2.26}, "structure": {"cell": {"a": 5.878, "c": 11.621}, "sites": [["Ti", "2a", 0, 0, 0], ["Ti", "4d", 0, 0.5, 0.25], ["Ni", "8i", 0.236, 0.236, 0.1295], ["Sb", "4c", 0, 0.5, 0], ["Sb", "4e", 0, 0, 0.2641]], "relaxed_in": "r²SCAN", "starting_structure": "a calculated one from the Open Quantum Materials Database"}, "ground_state": {"method": "r²SCAN", "program": "dft", "energy_above_hull_meV_per_atom": 0, "magnetic_order": "none"}, "notes_on_the_results": {"notes": ["By Löwdin's projections, Sb1's valence shell holds 1.61 s and 3.87 p electrons, of which the p orbital along the axis of Vzz holds 1.26 electrons, and the two across it 1.30 each on average; Sb2's valence shell holds 1.59 s and 3.83 p electrons, of which the p orbital along the axis of Vzz holds 1.32 electrons, and the two across it 1.25 each on average. These counts move charge from anions to cations, so they compare only between sites with like neighbours, and to about 0.03 electron. In our tests an imbalance of under 0.2 electron followed the gradient poorly. In a few test crystals an s electron was worth about −19 mm/s of shift, and a p electron +1.", "The remaining notes are on the crystal's structure and ground state.", "Without spin–orbit coupling, a narrow gap in r²SCAN of a compound of Sb, Te, Hg or Tl can be too wide as well as too narrow."]}, "run_times": {"this_property": ["r²SCAN single point with electric field gradients (11 atoms, 200 k-points): 25 s on 4 vCPUs (AMD EPYC).", "r²SCAN single point (11 atoms, 200 k-points): 28 s on 4 vCPUs (AMD EPYC).", "Together these used 3.5 vCPU-minutes."]}}